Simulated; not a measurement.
{"formula": "Na2CdUSe4", "space_group": "P2/m", "property": "refractive index and optical absorption", "method": {"name": "r²SCAN+rVV10 by independent particles, moved to HSE06's gap, without excitons, local fields, phonons or spin–orbit coupling", "program": "dft", "known_error": "We have no test on magnets, and in our tests on 54 other crystals with direct gaps over 1.2 eV, it missed the refractive index measured below the gap by 3% on average."}, "notes": ["Spin–orbit coupling, which is left out, splits a partly filled f shell, and may change the gap and this spectrum markedly.", "The onsets share the error of HSE06's gap. We have no test on such magnets, and in our tests on four magnetic dioxides of actinides HSE06 missed the measured gap by 0.3 eV on average.", "Coordinates of k are in the reciprocal axes of the conventional cell.", "The remaining notes are on the crystal's structure and ground state.", "A partly filled 5f shell has several states in r²SCAN, and a calculation can end in one that is up to 0.1 eV per atom above the lowest, with another gap and another ranking of the magnetic orders.", "The ground state's moments on uranium are the spins alone, without the orbital moments that spin–orbit coupling brings. The real moments on uranium, and their order, may be quite different, or they may vanish.", "r²SCAN puts the filled 5f levels of uranium too high and the empty ones too low, so the real gap may be much wider than r²SCAN's.", "r²SCAN+rVV10 can choose the wrong magnetic order, or give one to a crystal that really has none."], "caution": "Some of these results are doubtful; see the notes after them.", "structure": {"cell": {"a": 6.972, "b": 4.145, "c": 7.307, "beta": 109.44}, "sites": [["Na", "1a", 0, 0, 0], ["Na", "1e", 0.5, 0.5, 0], ["Cd", "1f", 0, 0.5, 0.5], ["U", "1g", 0.5, 0, 0.5], ["Se", "2m", 0.2437, 0, 0.7266], ["Se", "2n", 0.2593, 0.5, 0.2611]], "relaxed_in": "r²SCAN+rVV10", "starting_structure": "a calculated one from the Alexandria database"}, "values": {"refractive_index_at_long_wavelengths": 2.36, "electronic_permittivity": 5.58, "refractive_index_at_589_nm": 2.51, "refractive_index_at_589_nm_by_polarisation": {"nearly perpendicular to the ab plane": 2.33, "at 8° from a": 2.55, "along b": 2.64}, "birefringence_at_long_wavelengths": 0.209, "birefringence_at_589_nm": 0.312, "abbe_number": null, "onset_of_direct_absorption_at_1_per_μm_eV": 2.68, "onset_above_band_gap_eV": 0.36, "onset_of_direct_absorption_at_10_per_μm_eV": 3.12, "direct_absorption_at_589_nm_per_μm": 0, "efficiency_of_an_ideal_solar_cell_0.5_μm_thick_by_direct_absorption_percent": 9.1}, "ground_state": {"method": "r²SCAN+rVV10", "program": "dft", "energy_above_hull_meV_per_atom": 30, "magnetic_order": "ferromagnetic", "kind_of_order_is_decided_in_this_method": false}, "notes_on_the_results": {"notes": ["Every transition is moved up by 1.75 eV, which makes the least direct gap 2.41 eV, as in HSE06. The band gap in HSE06 is 2.32 eV, and without phonons nothing is absorbed between the two.", "The transition across r²SCAN+rVV10's least direct gap, at the zone-boundary point k = (0.5, 0, −0.5), is forbidden or nearly so: its Kane energy 2|p|²/m is under 0.01 eV. The first transition at that point whose mean Kane energy is 1 eV or more lies 2.82 eV higher.", "Some polarisation reaches 1 per μm at 2.60 eV, and at 2.91 eV all of them do, a spread of 0.31 eV. The first polarisation lies along b and the last nearly perpendicular to the ab plane, 90° apart.", "Up to 9 eV, the mean ε₂, smoothed by 0.1 eV, has peaks of 2.8 at 3.2 eV, 1.8 at 3.9 eV, 6.9 at 5.5 eV and 8.0 at 8.2 eV.", "The mean index rises by 0.1653 from 656 to 486 nm, for an Abbe number of 9.1, which doesn't count, since the crystal absorbs at or near those wavelengths.", "Sunlight (AM1.5G) offers 8.7 mA/cm² above the band gap of 2.32 eV, of which a film 500 nm thick on a mirror, with no reflection at its front, absorbs 4.9 by direct transitions. With only the radiative loss of a perfect absorber with that gap, a film's efficiency would be 9.1%. That is as uncertain as the absorption near the edge.", "The shift exceeds the gap that it corrects, so the strength of the absorption near the edge is uncertain. Where that absorption is strong, the index is uncertain too, even at long wavelengths. In a magnet one shift for all transitions is crude, and those within an ion's own shell, which colour many such crystals, are missing. With uranium, spin–orbit coupling could lower the edge by anything from almost nothing to about 1.2 eV, and no value from this spectrum is corrected for that. If p, d or f levels of uranium form a band edge, spin–orbit coupling mixes them, which can brighten a weak or forbidden transition, though not one that parity forbids, and can shrink the spread between polarisations. r²SCAN+rVV10 misplaces the f levels of uranium, so the transitions from or to them are unreliable.", "The remaining notes are on the crystal's structure and ground state.", "The magnetic order is undecided, since the runs disagree on how the lowest states rank."]}, "run_times": {"this_property": ["HSE06 single point with band energies, 3 runs (8 atoms, 45 k-points, spin-polarised): from 5.5 min (bands at 1 k-point) to 20 min (bands at 9 k-points) on 16 vCPUs (Intel Xeon), summing to 33 min.", "PBEsol+U single point, 3 runs (8 atoms, 18 k-points, spin-polarised): 12 to 96 s each on 4 vCPUs (Intel Xeon), summing to 2.5 min.", "PBEsol+U search for the lowest filling of the orbitals (8 atoms, 18 k-points, spin-polarised, light settings): 4.8 min on 4 vCPUs (Intel Xeon).", "r²SCAN+rVV10 single point with independent-particle optics, 2 runs (8 atoms, 240 k-points, spin-polarised): 4.8 min (1 k-point for the optics, 25 empty bands) and 12 min (49 empty bands, k·p interpolation between the k-points) on 16 vCPUs (Intel Xeon).", "Together these used 14 vCPU-hours."]}}